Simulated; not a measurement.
{"conductor": "CoSi2 (fluorite)", "grain_boundary": "asymmetric 44.4° boundary (1 -11 5)/(-1 -1 1) (Σ21)", "series": ["Asymmetric high-angle grain boundaries in CoSi2 (fluorite)", "The asymmetric 44.4° boundary (1 -11 5)/(-1 -1 1) (Σ21) in cubic conductors"], "method_of_the_energies": "Plane-wave PAW DFT in our DFT code, at 0 K, without vibrations or spin–orbit coupling. The periodic cell has 216 atoms, and two boundaries about 16 Å apart, which an inversion makes alike. r²SCAN relaxed its atoms (to 0.015 eV/Å, on a coarser mesh, and without the program's test for saddles) and its third vector. The energies are single points on a mesh of 24 k-points in the whole zone, in a single layer along the normal, with a Gaussian smearing of 0.15 eV extrapolated to none, and with the search for lower electronic states on. Those in PBEsol and RPBE are on r²SCAN's structures, scaled evenly to each method's own bulk volume. The plane waves fade out smoothly around 510 eV in r²SCAN, 450 eV in PBEsol and 450 eV in RPBE. The boundary's energy is the excess over the perfect crystal, on the same k-points in the plane, so that much of their error cancels.", "method_of_the_resistance": "Landauer transmission at zero bias between two semi-infinite perfect crystals, from plane-wave PAW DFT in our DFT code, in r²SCAN, PBEsol and LAK (the meta-GGA of Lebeda, Aschebrock and Kümmel), all on one structure. The junction's potential comes from a slab of 316 atoms, with about 15 Å or more of each crystal, k-points that span 38 Å or more, a Gaussian smearing of 0.1 eV and no search for lower electronic states. Each crystal's potential comes from a bulk run of its own. The plane waves fade out smoothly around 510 eV in r²SCAN, 390 eV in PBEsol and 570 eV in LAK. The conductance per area, G, is averaged over the electrons' energies at 300 K, with the atoms at rest, and is summed over 66 inequivalent k-points in r²SCAN, on a fixed mesh of 16×8. With G₁ and G₂ the perfect crystals' ballistic conductances, the specific resistance is 1/G − (1/G₁ + 1/G₂)/2, a formula that takes the arriving electrons' directions to be randomised. 1 fΩ m² is 10⁻¹⁵ Ω m². The junction is one boundary of the periodic cell, cut midway to the next on each side, and not relaxed again. The program's second, refined self-consistent run was left out.", "structure_found_by": "Learned potentials only proposed the structures. 4 independent searches, and one more from their best, made 11,142 trials on the learned PET-MAD-XS, many with annealing, that varied the grains' slide and the boundary's number of atoms, and exchanged unlike atoms, at the crystal's own composition. The learned PET-MAD ranked the best, and another learned potential annealed the lowest again. r²SCAN relaxed 23 candidates, and this is the lowest that ended soundly, as the relaxation's mesh ranked them. No larger repeat was tried, and the search kept the boundary to a layer about 10 Å thick.", "tests": "These tests began from our usual meshes, which have a single layer of k-points along the normal. We tested one randomly drawn high-angle boundary in each of nine conductors, in r²SCAN. Grains about 1.7 times as thick changed the energy by at most 3%. Outside MoSi2, they changed the resistance by 4% in Cu and by under 2% in the rest. In six, 18 Å of each crystal in place of 11, and a finer sum over k-points, each changed the resistance by under 1%. MoSi2's changed by 7% with a longer slab and by 2% with a finer sum. Searches twice as long, from other seeds, changed the energy by at most 1.9% for eight boundaries in elemental metals and eight in compounds, but two of their resistances by 5 and 9%. For one boundary each in CoAl, RhAl, IrAl, NiSi and NiSi2, 22 Å of each crystal in place of 15 changed the resistance by at most 0.4%, though a crystal's potential had strayed by up to 0.5 eV. On 15 ordered grain boundaries in 11 conductors, 25 Å of each crystal in the slab changed the resistance by at most 0.5%. As a second code, SIESTA with TBtrans repeated 21 of our smaller general boundaries and faults in PBEsol, on the same structures and by the same formula. Of those, 9 had guests, and all were drawn at random. Our DFT code's whole resistance differed from SIESTA's by a median 0.9%, and by at most 19%.", "lab_check": "We found no usable measurement of the resistance of a boundary or fault in such a compound. On elemental metals' clean boundaries this method missed its lab check, as in earlier studies, since real polycrystals resisted up to several times as much. These energies haven't been compared with measurements.", "geometry": {"chosen": "At random, from the boundaries with unlike planes on the two sides that fit a small periodic cell, are turned by over 15° and lie over 10° from a symmetric one, leaving out those near Σ3 to Σ11. It stands for a general boundary, but isn't a draw from a real film's.", "lower grain": {"plane": "(1 -11 5)", "along_x": "[-1 -1 -2]"}, "upper grain": {"plane": "(-1 -1 1)", "along_x": "[-1 -1 -2]"}, "disorientation_deg": 44.4, "that_smallest_equivalent_rotation's_axis_from_the_boundary's_normal_deg": 90, "sigma": 21, "largest_strain_of_either_grain_in_the_plane_percent": 0.0, "r²SCAN_lattice_constants_A": [5.316, 5.316, 5.316]}, "doubts": ["Some of these results are doubtful; see the notes after them."], "energy_J_m2": {"r²SCAN": 1.27, "PBEsol": 1.18, "RPBE": 1.0}, "resistance": {"r²SCAN": {"specific_resistance_fOhm_m2": 3.34, "conductance_per_fOhm_m2": 0.219, "perfect_crystal's_ballistic_conductance_per_fOhm_m2": {"lower grain": 0.802, "upper grain": 0.826}, "percent_of_channels_reflected": {"lower grain": 72.7, "upper grain": 73.5}, "percent_that_must_reflect_for_want_of_a_channel_at_the_same_wavevector_of_this_cell": {"lower grain": 4.0, "upper grain": 7.0}, "change_in_the_resistance_on_every_other_k_point_percent": 0.9}, "PBEsol": {"specific_resistance_fOhm_m2": 3.06, "conductance_per_fOhm_m2": 0.2342, "perfect_crystal's_ballistic_conductance_per_fOhm_m2": {"lower grain": 0.813, "upper grain": 0.834}, "percent_of_channels_reflected": {"lower grain": 71.2, "upper grain": 71.9}, "percent_that_must_reflect_for_want_of_a_channel_at_the_same_wavevector_of_this_cell": {"lower grain": 4.0, "upper grain": 7.0}, "change_in_the_resistance_on_every_other_k_point_percent": 0.2}, "LAK": {"specific_resistance_fOhm_m2": 3.62, "conductance_per_fOhm_m2": 0.2057, "perfect_crystal's_ballistic_conductance_per_fOhm_m2": {"lower grain": 0.793, "upper grain": 0.819}, "percent_of_channels_reflected": {"lower grain": 74.1, "upper grain": 74.9}, "percent_that_must_reflect_for_want_of_a_channel_at_the_same_wavevector_of_this_cell": {"lower grain": 3.0, "upper grain": 7.0}, "change_in_the_resistance_on_every_other_k_point_percent": 1.3}}, "its_range_across_methods_as_percent_of_their_mean": 17.0, "resistivity_that_one_such_boundary_across_a_line_every_10_nm_would_add_uOhm_cm": {"r²SCAN": 33.4, "PBEsol": 30.6, "LAK": 36.2}, "resistance_over_that_of_a_wall_that_scatters_every_electron_at_random": {"r²SCAN": 2.7, "PBEsol": 2.5, "LAK": 2.9}, "copper_by_the_same_methods": {"of": "the same boundary", "specific_resistance_fOhm_m2": {"r²SCAN": 0.205, "PBEsol": 0.205, "LAK": 0.212}, "this_one's_over_that": {"r²SCAN": 16, "PBEsol": 15, "LAK": 17}}, "another_form_of_this_boundary": {"about": "In r²SCAN, the highest form on which one of the searches ended, as the relaxation's mesh ranked them.", "energy_J_m2": 1.29, "specific_resistance_fOhm_m2": 3.07}, "the_boundary": {"about": "In r²SCAN, against the perfect crystal with as many atoms. An atom is disturbed if its dozen or so nearest neighbours lie, as a root mean square, over 0.23 Å from their places on either side, where one of the wrong element counts as missing.", "repeat's_area_A2": 85.6, "excess_volume_A3_per_A2": 0.25, "disturbed_atoms_per_nm2": 59.5, "thickness_of_their_layer_A": 8.3, "change_in_pairs_within_2.48_A_per_nm2": {"Si–Si": 14.0, "Si–Co": -16.3, "Co–Co": 0.0}, "shortest_distances_A": {"Si–Si": {"here": 2.33, "in_the_bulk": 2.66}, "Si–Co": {"here": 2.17, "in_the_bulk": 2.3}, "Co–Co": {"here": 2.6, "in_the_bulk": 3.76}}, "roomiest_hole's_distance_to_its_atoms_A": {"here": 2.3, "in_the_bulk": 2.3}}, "structure": {"repeat_in_the_plane_A": [[6.5102, 0.0, 0.0], [3.2551, 13.1553, 0.0]], "lower_crystal": {"fills_the_heights_below_A": 0.0, "vectors_A": [[-6.5102, 0.0, 0.0], [3.2551, -13.1553, 0.0], [-2.1701, 4.8326, 0.4384]], "atoms_A": [["Co", 6.51, 7.249, 0.658], ["Si", 4.34, 7.786, 0.11], ["Si", 0.0, 8.86, -0.986]]}, "atoms_between_A": [["Si", 4.335, 7.773, 0.117], ["Co", 2.172, 2.407, 0.232], ["Si", 3.253, 10.207, 0.344], ["Si", 8.68, 12.615, 0.557], ["Co", 6.503, 7.258, 0.681], ["Si", 4.344, 1.876, 0.756], ["Si", 3.272, 4.3, 0.958], ["Co", 4.35, 12.108, 1.103], ["Si", 2.173, 6.713, 1.181], ["Si", 7.588, 9.143, 1.455], ["Co", 5.441, 3.773, 1.526], ["Si", 6.516, 11.51, 1.664], ["Si", 2.145, 0.833, 1.927], ["Co", 3.249, 8.574, 1.978], ["Si", 1.087, 3.213, 2.064], ["Si", 6.493, 5.671, 2.315], ["Co", 4.319, 0.254, 2.419], ["Si", 5.416, 8.053, 2.538], ["Si", 4.386, 10.439, 2.677], ["Co", 2.186, 5.104, 2.809], ["Si", 3.274, 12.898, 2.959], ["Si", 5.438, 2.114, 3.072], ["Si", 4.398, 4.632, 3.384], ["Co", 6.508, 9.9, 3.385], ["Si", 3.218, 7.012, 3.668], ["Si", 8.687, 9.356, 3.861], ["Co", 1.017, 1.688, 3.951], ["Si", 7.636, 11.776, 4.015], ["Si", 2.416, 3.428, 4.286], ["Co", 5.372, 6.543, 4.288], ["Si", 3.327, 1.07, 4.305], ["Co", 3.36, 11.206, 4.509], ["Si", 7.564, 5.997, 4.569], ["Co", 4.613, 2.937, 5.008], ["Si", 6.441, 8.375, 5.123], ["Si", 5.495, 10.691, 5.302], ["Si", 4.479, 13.047, 5.334], ["Co", 2.1, 7.8, 5.589], ["Co", 7.498, 4.076, 5.869], ["Co", 6.68, 12.608, 5.941], ["Si", 5.388, 4.981, 5.959], ["Si", 6.433, 2.031, 6.103], ["Si", 8.815, 11.976, 6.245], ["Si", 4.264, 7.29, 6.247], ["Si", 3.286, 9.653, 6.264], ["Si", 3.206, 3.753, 6.553], ["Si", 2.018, 5.934, 6.849], ["Si", 4.18, 1.425, 6.928], ["Co", 5.363, 9.247, 7.327], ["Si", 7.226, 7.854, 7.53], ["Si", 6.989, 11.045, 7.608], ["Co", 4.053, 5.484, 7.754], ["Si", 3.958, 12.999, 7.764], ["Si", 0.965, 3.342, 7.939], ["Co", 6.661, 5.484, 8.175], ["Co", 2.876, 10.927, 8.204], ["Co", 6.154, 13.031, 8.456], ["Co", 5.994, 1.661, 8.46], ["Co", 3.203, 2.958, 8.592], ["Si", 5.153, 7.208, 8.868], ["Si", 5.267, 3.829, 9.033], ["Si", 5.03, 11.022, 9.069], ["Si", 8.422, 9.113, 9.08], ["Si", 2.253, 5.17, 9.184], ["Si", 8.312, 12.822, 9.212], ["Si", 1.685, 1.502, 9.362], ["Si", 6.308, 5.4, 10.579], ["Si", 2.938, 10.994, 10.612], ["Si", 6.191, 9.122, 10.668], ["Si", 2.995, 7.2, 10.692], ["Si", 6.186, 12.863, 10.742], ["Si", 6.173, 1.549, 10.79], ["Si", 2.93, 3.387, 10.86], ["Co", 5.151, 7.256, 11.253], ["Co", 8.359, 9.074, 11.285], ["Co", 5.113, 10.938, 11.341], ["Co", 5.135, 3.488, 11.343], ["Co", 1.919, 5.363, 11.403], ["Co", 8.362, 12.815, 11.473], ["Co", 1.818, 1.548, 11.586], ["Si", 4.099, 5.368, 12.172], ["Si", 4.02, 9.093, 12.177], ["Si", 7.293, 7.206, 12.191], ["Si", 7.275, 10.945, 12.207], ["Si", 7.281, 3.499, 12.215], ["Si", 4.022, 12.788, 12.238], ["Si", 4.043, 1.566, 12.252], ["Si", 5.131, 7.223, 13.648], ["Si", 8.362, 9.076, 13.668], ["Si", 5.119, 10.956, 13.701], ["Si", 5.143, 3.457, 13.717], ["Si", 1.889, 5.342, 13.722], ["Si", 8.386, 12.843, 13.776], ["Si", 1.892, 1.569, 13.844], ["Co", 4.014, 9.076, 14.443], ["Co", 4.069, 5.343, 14.457], ["Co", 7.28, 7.205, 14.469], ["Co", 7.287, 10.945, 14.481], ["Co", 7.308, 3.474, 14.506], ["Co", 4.053, 12.831, 14.528], ["Co", 4.079, 1.585, 14.53], ["Si", 6.187, 9.076, 15.243], ["Si", 2.948, 10.953, 15.244], ["Si", 2.95, 7.201, 15.248], ["Si", 6.233, 12.843, 15.279], ["Si", 2.978, 3.469, 15.287], ["Si", 6.216, 5.336, 15.29], ["Si", 6.239, 1.579, 15.309]], "upper_crystal": {"fills_the_heights_above_A": 16.031, "vectors_A": [[-3.2551, -1.8793, 0.0], [3.2551, -1.8793, 0.0], [2.1701, 0.0, 3.0689]], "atoms_A": [["Co", 12.73, 1.574, 17.566], ["Si", 10.56, 1.574, 16.798], ["Si", 6.22, 1.574, 15.264]]}}, "notes_on_the_results": {"doubts": ["In r²SCAN another form, within 0.02 J/m² of this one, resists 8% less."]}, "run_times": ["r²SCAN relaxation of the bulk, in our DFT code (3 atoms): 9 s on 16 vCPUs (AMD EPYC).", "search for the boundary's low forms, on the learned potentials PET-MAD-XS and PET-MAD, 5 runs: 5,466 to 5,535 s each on 32 vCPUs (AMD EPYC).", "anneals by molecular dynamics, and relaxations with a learned potential, and not DFT, 3 runs (207 to 222 atoms): 251 to 299 s each on one shared H100.", "r²SCAN relaxation of a form of the boundary, in our DFT code, 23 runs (204 to 222 atoms): 12 to 23 s each on one H100.", "r²SCAN single points of the grains' perfect crystals, in our DFT code, 2 runs (3 atoms): 7 to 13 s each on one H100.", "r²SCAN single point of the bicrystal, in our DFT code, 2 runs (216 to 222 atoms): 41 to 69 s each on one H100.", "PBEsol relaxation of the bulk, in our DFT code (3 atoms): 7 s on 16 vCPUs (AMD EPYC).", "PBEsol single point of the bicrystal, in our DFT code (216 atoms): 20 s on one H100.", "PBEsol single points of the grains' perfect crystals, in our DFT code (3 atoms): 17 s on one H100.", "RPBE relaxation of the bulk, in our DFT code (3 atoms): 10 s on 16 vCPUs (AMD EPYC).", "RPBE single point of the bicrystal, in our DFT code (216 atoms): 21 s on one H100.", "RPBE single points of the grains' perfect crystals, in our DFT code (3 atoms): 11 s on one H100.", "r²SCAN transmission in our DFT code, 2 runs (316 to 319 atoms): 140 to 146 s each on one H100.", "PBEsol transmission in our DFT code (316 atoms): 101 s on one H100.", "LAK transmission in our DFT code (316 atoms): 166 s on one H100."]}